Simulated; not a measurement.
{"material": "Fm-3m NdTe(100) on Fd-3m LaPt₂(100)", "family": "joints between two conductors", "design": {"substrate": "LaPt2", "film": "NdTe", "fit": 1}, "method": "One abrupt interface between two stoichiometric slabs in vacuum, at 0 K, with the film strained to the substrate. Indices are on the axes of each space group's standard setting. Each crystal was relaxed beforehand in r²SCAN+rVV10 in VASP. The learned potential PET-MAD ranked its faces and endings, and with D3 chose the arrangement, and but for magnetic metals and some other magnets set the film's thinning and inner displacements and each slab's far face, which DFT holds as they are. r²SCAN+rVV10 in our DFT code (PAW, 480 eV, dipole correction) relaxed up to 6 Å on each side of the interface, and the same atoms of each slab alone, for up to three pairs of endings. The values are those of the pair with the highest work of separation less the cost of its two cuts, which is the potential's less what the bare slabs gain in DFT.", "check_against_measurements": {"summary": "The works were compared with published values for 30 pairs. The 6 pairs of solid elements, whose values rest on estimated surface energies, were 0.27 J/m² off (root mean square), but the 24 of a metal on a carbide, nitride or boride, mostly measured as liquid drops and then raised by 28% (the median by which the solid metals' calculated surface energies exceed their liquids' measured surface tensions), were 1.3 J/m² too high on average, and their differences hardly beat predicting none (1.15 against 1.26 J/m²). The work functions of 41 faces, nearly all of elements, were 0.31 eV off, and 0.11 eV too low on average. Works between other compounds, and the distance, are unchecked. About a fifth of the library was added after this comparison: most of its magnets, ordered alloys and semimetals, every crystal of over 24 atoms, and those with Pr, Nd or a noble gas.", "properties": {"work of separation": {"bar": "missed, with an error in a change of 1.18 J/m², against a bar of 0.45 and 1.44 for predicting no change", "least_change_taken_as_resolved": "1.45 J/m²"}, "contact potential": {"bar": "missed, with an error in a change of 0.41 eV, against a bar of 0.30 and 0.82 for predicting no change", "least_change_taken_as_resolved": "0.45 eV"}}}, "warnings": ["The 4f electrons of Nd are held in the core, as for a trivalent atom, by pslibrary's PAW files with an added f projector that was set by agreement with VASP.", "Nothing tests how far the two crystals would react in time, or whether this interface could be grown. Other faces, endings or oxygen contents can give very different values."], "substrate": {"formula": "LaPt2", "space_group": "Fd-3m", "lattice_lengths_A": [7.801, 7.801, 7.801], "face": "(100)", "cells_in_the_ending": 1, "outer_planes_before_relaxing": "Pt₂, La at 1.0 Å, Pt₂ at 2.0 Å, La at 2.9 Å", "on_the_relaxed_bare_face": "each element's outermost atom lies at a depth of 0.0 Å for Pt and 0.3 Å for La", "bare_work_function_eV": 3.98}, "film": {"formula": "NdTe", "space_group": "Fm-3m", "lattice_lengths_A": [6.339, 6.339, 6.339], "face": "(100)", "cells_in_the_ending": 1, "outer_planes_before_relaxing": "NdTe, NdTe at 3.2 Å", "on_the_relaxed_bare_face": "each element's outermost atom lies at a depth of 0.0 Å for Te and 0.7 Å for Nd", "note": "The lattice lengths are the unstrained crystal's, and the bare levels the strained film's.", "bare_work_function_eV": 3.45}, "fit": "8 cells of NdTe(100) on 5 of LaPt₂(100), with [010] along [01-3], in 152.1 Å² and 154 atoms; the film is strained by −2.7% and −2.7% in the plane and +0.6% along its normal", "values": {"work_of_separation_J_per_m2": 1.49, "shortest_distance_across_A": 2.7, "contact_potential_eV": -0.53}, "standard_errors": {"work_of_separation_J_per_m2": 0.02, "contact_potential_eV": 0.28}, "definitions": {"work_of_separation_J_per_m2": "The energy to part the interface into two relaxed slabs, with the film still strained.", "shortest_distance_across_A": "The shortest distance between an atom of the substrate and one of the film.", "contact_potential_eV": "The film's work function less the substrate's, on the bare faces that join.", "standard_errors": "Rough allowances for tied endings, a field in a slab, charge in r²SCAN's bands or a semimetal's gap on the k-mesh. They aren't statistical, and leave out the method's own error."}, "search": ["the learned potential PET-MAD, with D3's dispersion, relaxed 30 placings of 3 pairs of endings, and has a work of separation of 1.64 J/m² for this one", "LaPt₂ ends, before relaxing and in one cell of its face, in Pt₂, La at 1.0 Å, Pt₂ at 2.0 Å, La at 2.9 Å", "NdTe ends, before relaxing and in one cell of its face, in NdTe, NdTe at 3.2 Å", "the potential has no spin, and was given La in place of Nd"], "other_endings": ["in the same DFT with LaPt₂ ending in Pt, La at 1.0 Å, Pt₂ at 2.0 Å, La at 2.9 Å (the cut goes through a plane of Pt₂, and leaves it partly filled, with Pt), which ranks 0.07 J/m² behind: contact potential +0.03 eV and work of separation 1.45 J/m², with a bare work function of 3.43 eV for LaPt₂ and Te–Pt nearest across (its joined cell's furthest atom, of Pt, moved 2.77 Å; less sure, for a rearranged joined cell)", "in the same DFT with LaPt₂ ending in La, Pt₂ at 1.0 Å, La at 2.0 Å, Pt₂ at 2.9 Å, which ranks 0.35 J/m² behind: contact potential +0.81 eV and work of separation 1.03 J/m², with a bare work function of 2.64 eV for LaPt₂ and Nd–Pt nearest across (its joined cell's furthest atom, of La, moved 2.81 Å; less sure, for a rearranged joined cell, a rearranged bare slab and the start of a reaction or of mixing)", "another pair of endings ties with the first, in this ranking or in the potential's alone, so its values could have come first"], "bonding": "shortest distance across 2.70 Å (Te–Pt, the film's atom first); contacts within 1.17 times their covalent radii and 0.7 Å of both atoms' shortest: Te–Pt 5.3 per nm² at 2.70–3.08 Å, Nd–Pt 7.9 per nm² at 2.74–3.21 Å, Te–La 3.9 per nm² at 3.27–3.89 Å, Nd–La 1.3 per nm² at 3.61–3.69 Å", "structure": {"cell_A": [[5.516, 11.032, 0.0], [-11.032, 5.516, 0.0], [0.0, 0.0, 38.4]], "symbols": "La Pt Pt La Pt Pt La Pt Pt La Pt Pt La Pt Pt La Pt Pt La Pt Pt La Pt Pt La Pt Pt La Pt Pt La Pt Pt La Pt Pt La Pt Pt La Pt Pt La Pt Pt La Pt Pt La Pt Pt La Pt Pt La Pt Pt La Pt Pt La Pt Pt La Pt Pt La Pt Pt La Pt Pt La Pt Pt La Pt Pt La Pt Pt La Pt Pt La Pt Pt La Pt Pt Nd Te Nd Te Nd Te Nd Te Nd Te Nd Te Nd Te Nd Te Nd Te Nd Te Nd Te Nd Te Nd Te Nd Te Nd Te Nd Te Nd Te Nd Te Nd Te Nd Te Nd Te Nd Te Nd Te Nd Te Nd Te Nd Te Nd Te Nd Te Nd Te Nd Te Nd Te Nd Te", "substrate_atoms": 90, "positions_from_the_learned_potential_A": [[-5.52, 5.53, 7.62], [-4.08, 8.27, 8.57], [-1.44, 8.28, 8.56], [-2.76, 5.52, 9.51], [-5.52, 9.67, 10.44], [-5.52, 6.88, 10.43], [-2.76, 8.28, 11.45], [-1.38, 5.52, 12.42], [-4.13, 5.52, 12.41], [-5.51, 8.33, 13.42], [-2.75, 6.9, 14.37], [-2.69, 9.67, 14.38], [-5.52, 5.48, 15.28], [-4.14, 8.37, 16.24], [-1.38, 8.29, 16.35], [-2.79, 5.53, 17.56], [-5.67, 9.66, 18.26], [-5.56, 6.84, 17.93], [-5.52, 11.04, 7.62], [-4.08, 13.79, 8.57], [-1.44, 13.79, 8.56], [-2.76, 11.04, 9.51], [-5.52, 15.18, 10.44], [-5.52, 12.4, 10.43], [-2.76, 13.8, 11.45], [-1.38, 11.03, 12.42], [-4.13, 11.03, 12.41], [-5.52, 13.76, 13.42], [-2.77, 12.39, 14.37], [-2.76, 15.17, 14.38], [-5.53, 11.08, 15.45], [-4.1, 13.75, 16.32], [-1.38, 13.73, 16.27], [-2.78, 10.82, 17.54], [-5.45, 15.2, 18.22], [-5.46, 12.39, 18.33], [-0.01, 0.01, 7.62], [-9.6, 8.27, 8.57], [-6.95, 8.28, 8.56], [-8.28, 5.52, 9.51], [0.0, 4.15, 10.44], [-0.01, 1.36, 10.43], [-8.27, 8.28, 11.45], [-6.89, 5.52, 12.42], [-9.65, 5.52, 12.41], [-0.0, 2.74, 13.4], [-8.22, 6.88, 14.35], [-8.3, 9.67, 14.32], [-5.44, 16.5, 15.39], [-9.64, 8.25, 16.19], [-6.91, 8.4, 16.22], [-8.26, 5.47, 17.59], [-0.05, 4.23, 17.89], [0.11, 1.4, 18.18], [-0.01, 5.53, 7.62], [1.44, 8.27, 8.57], [4.08, 8.28, 8.56], [2.75, 5.52, 9.51], [0.0, 9.67, 10.44], [-0.01, 6.88, 10.43], [2.76, 8.28, 11.45], [-6.89, 11.03, 12.42], [1.38, 5.52, 12.41], [0.01, 8.32, 13.39], [2.73, 6.88, 14.41], [2.78, 9.64, 14.37], [-0.04, 5.6, 15.3], [1.42, 8.32, 16.33], [-6.86, 13.76, 16.3], [2.7, 5.54, 17.52], [0.21, 9.65, 18.34], [-0.04, 6.91, 18.27], [-0.01, 11.04, 7.62], [-4.08, 2.75, 8.57], [-1.44, 2.76, 8.56], [2.75, 11.04, 9.51], [-5.52, 4.15, 10.44], [-0.01, 12.4, 10.43], [-2.76, 2.76, 11.45], [4.14, 11.03, 12.42], [1.38, 11.03, 12.41], [-0.01, 13.73, 13.4], [2.73, 12.38, 14.34], [-2.8, 4.13, 14.36], [0.05, 11.0, 15.42], [-4.13, 2.69, 16.28], [-1.37, 2.68, 16.18], [2.9, 11.24, 17.53], [-5.5, 4.19, 18.11], [-0.03, 12.38, 18.18], [-3.14, 5.58, 30.23], [-5.9, 6.95, 30.78], [-5.89, 6.95, 27.37], [-3.14, 5.57, 27.12], [-3.09, 5.54, 24.07], [-5.83, 6.94, 23.98], [-5.71, 6.93, 20.59], [-2.97, 5.52, 20.93], [-0.38, 11.09, 30.23], [-3.14, 12.47, 30.78], [-3.14, 12.46, 27.37], [-0.38, 11.09, 27.12], [-0.43, 11.1, 23.88], [-3.18, 12.51, 23.97], [-3.39, 12.7, 20.66], [-0.65, 11.22, 20.64], [-1.76, 1.44, 30.23], [-4.52, 2.82, 30.78], [-4.51, 2.81, 27.37], [-1.76, 1.43, 27.12], [-1.87, 1.43, 23.96], [-4.61, 2.85, 23.95], [-4.72, 2.96, 20.51], [-2.05, 1.45, 20.72], [-8.65, 8.33, 30.23], [-0.38, 4.2, 30.78], [-0.38, 4.19, 27.37], [-8.65, 8.33, 27.12], [-8.6, 8.31, 23.92], [-0.34, 4.13, 23.97], [-0.27, 4.05, 20.55], [-8.48, 8.29, 20.64], [1.0, 6.95, 30.23], [-1.76, 8.33, 30.78], [-1.76, 8.33, 27.37], [1.0, 6.95, 27.12], [1.07, 6.88, 23.92], [-1.68, 8.28, 23.96], [-1.39, 8.17, 20.53], [1.36, 6.68, 20.7], [-5.9, 13.85, 30.23], [2.38, 9.71, 30.78], [2.38, 9.71, 27.37], [-5.89, 13.84, 27.12], [-5.94, 13.87, 23.91], [2.31, 9.7, 24.05], [2.08, 9.69, 20.81], [-6.16, 13.98, 20.71], [-7.27, 4.2, 30.23], [-10.03, 5.57, 30.78], [-10.03, 5.57, 27.37], [-7.27, 4.19, 27.12], [-7.37, 4.25, 23.98], [-10.12, 5.63, 24.1], [-10.28, 5.69, 20.82], [-7.48, 4.37, 20.8], [-4.52, 9.71, 30.23], [-7.28, 11.09, 30.78], [-7.27, 11.08, 27.37], [-4.51, 9.71, 27.12], [-4.42, 9.69, 23.88], [-7.19, 11.05, 24.12], [-6.87, 10.97, 20.89], [-4.11, 9.61, 20.63]], "relaxed_positions_A": [[-5.52, 5.53, 7.62], [-4.08, 8.27, 8.57], [-1.44, 8.28, 8.56], [-2.76, 5.52, 9.51], [-5.52, 9.67, 10.44], [-5.52, 6.88, 10.43], [-2.76, 8.28, 11.45], [-1.38, 5.52, 12.42], [-4.13, 5.52, 12.41], [-5.5, 8.33, 13.42], [-2.77, 6.91, 14.35], [-2.69, 9.67, 14.36], [-5.53, 5.48, 15.29], [-4.13, 8.36, 16.23], [-1.38, 8.29, 16.31], [-2.81, 5.54, 17.55], [-5.66, 9.63, 18.22], [-5.54, 6.85, 17.92], [-5.52, 11.04, 7.62], [-4.08, 13.79, 8.57], [-1.44, 13.79, 8.56], [-2.76, 11.04, 9.51], [-5.52, 15.18, 10.44], [-5.52, 12.4, 10.43], [-2.76, 13.8, 11.45], [-1.38, 11.03, 12.42], [-4.13, 11.03, 12.41], [-5.53, 13.77, 13.44], [-2.76, 12.41, 14.34], [-2.76, 15.17, 14.37], [-5.51, 11.09, 15.45], [-4.09, 13.74, 16.29], [-1.35, 13.73, 16.24], [-2.8, 10.87, 17.62], [-5.36, 15.24, 18.15], [-5.4, 12.41, 18.32], [-0.01, 0.01, 7.62], [-9.6, 8.27, 8.57], [-6.95, 8.28, 8.56], [-8.28, 5.52, 9.51], [0.0, 4.15, 10.44], [-0.01, 1.36, 10.43], [-8.27, 8.28, 11.45], [-6.89, 5.52, 12.42], [-9.65, 5.52, 12.41], [-0.0, 2.73, 13.4], [-8.23, 6.9, 14.33], [-8.33, 9.66, 14.33], [-5.45, 16.52, 15.39], [-9.66, 8.23, 16.22], [-6.91, 8.39, 16.2], [-8.27, 5.61, 17.56], [-0.07, 4.24, 17.9], [0.01, 1.48, 18.23], [-0.01, 5.53, 7.62], [1.44, 8.27, 8.57], [4.08, 8.28, 8.56], [2.75, 5.52, 9.51], [0.0, 9.67, 10.44], [-0.01, 6.88, 10.43], [2.76, 8.28, 11.45], [-6.89, 11.03, 12.42], [1.38, 5.52, 12.41], [0.01, 8.31, 13.39], [2.71, 6.89, 14.4], [2.78, 9.66, 14.37], [-0.05, 5.59, 15.29], [1.41, 8.35, 16.33], [-6.86, 13.75, 16.3], [2.68, 5.52, 17.54], [0.16, 9.6, 18.35], [-0.06, 6.93, 18.23], [-0.01, 11.04, 7.62], [-4.08, 2.75, 8.57], [-1.44, 2.76, 8.56], [2.75, 11.04, 9.51], [-5.52, 4.15, 10.44], [-0.01, 12.4, 10.43], [-2.76, 2.76, 11.45], [4.14, 11.03, 12.42], [1.38, 11.03, 12.41], [-0.01, 13.75, 13.39], [2.72, 12.41, 14.33], [-2.78, 4.15, 14.34], [0.02, 11.0, 15.4], [-4.12, 2.77, 16.25], [-1.38, 2.71, 16.17], [2.9, 11.17, 17.47], [-5.53, 4.15, 18.15], [0.09, 12.43, 18.14], [-3.14, 5.56, 30.09], [-5.9, 6.94, 30.64], [-5.9, 6.94, 27.23], [-3.14, 5.56, 26.98], [-3.11, 5.51, 23.87], [-5.87, 6.94, 23.97], [-5.76, 6.87, 20.66], [-2.98, 5.47, 20.81], [-0.39, 11.08, 30.09], [-3.14, 12.46, 30.64], [-3.14, 12.45, 27.23], [-0.38, 11.07, 26.98], [-0.43, 11.04, 23.48], [-3.14, 12.47, 23.98], [-3.46, 12.64, 20.8], [-0.75, 11.2, 20.39], [-1.76, 1.43, 30.09], [-4.52, 2.8, 30.64], [-4.52, 2.8, 27.23], [-1.76, 1.42, 26.98], [-1.79, 1.43, 23.67], [-4.59, 2.77, 23.95], [-4.67, 2.86, 20.61], [-1.97, 1.36, 20.53], [-8.66, 8.32, 30.09], [-0.39, 4.18, 30.64], [-0.38, 4.18, 27.23], [-8.66, 8.32, 26.98], [-8.6, 8.29, 23.46], [-0.32, 4.15, 23.95], [-0.27, 3.98, 20.62], [-8.47, 8.28, 20.27], [0.99, 6.94, 30.09], [-1.76, 8.32, 30.64], [-1.76, 8.31, 27.23], [1.0, 6.94, 26.98], [1.04, 6.93, 23.65], [-1.73, 8.28, 23.95], [-1.37, 8.12, 20.62], [1.39, 6.63, 20.57], [-5.9, 13.84, 30.09], [2.37, 9.7, 30.64], [2.37, 9.69, 27.23], [-5.9, 13.83, 26.98], [-5.92, 13.84, 23.7], [2.34, 9.72, 23.99], [1.98, 9.67, 20.77], [-6.22, 14.0, 20.59], [-7.28, 4.18, 30.09], [-10.04, 5.56, 30.64], [-10.04, 5.56, 27.23], [-7.28, 4.18, 26.98], [-7.33, 4.23, 23.7], [-10.07, 5.59, 24.02], [-10.17, 5.63, 20.8], [-7.43, 4.25, 20.57], [-4.52, 9.7, 30.09], [-7.28, 11.08, 30.64], [-7.28, 11.07, 27.23], [-4.52, 9.69, 26.98], [-4.48, 9.7, 23.63], [-7.25, 11.04, 24.01], [-6.82, 10.96, 20.81], [-4.11, 9.52, 20.54]], "largest_force_eV_per_A": 0.054}, "run_times": ["structure search with the learned potential PET-MAD and D3 (154 atoms): 423 s on 16 vCPUs (AMD EPYC).", "r²SCAN+rVV10 relaxation of a slab in our DFT code, 7 runs (64 to 154 atoms): 183 to 1,575 s each on 16 vCPUs (AMD EPYC).", "r²SCAN+rVV10 single point of a slab in our DFT code, 3 runs (154 atoms): 401 to 628 s each on 60 vCPUs (Intel Xeon).", "r²SCAN+rVV10 single point of a slab in our DFT code, 4 runs (64 to 90 atoms): 107 to 348 s each on 16 vCPUs (AMD EPYC)."]}